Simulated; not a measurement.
{"formula": "Rb2BaTlAs2", "space_group": "Pmc2_1", "property": "plasma frequency and Fermi velocity", "method": {"name": "r²SCAN+rVV10", "program": "The DFT code and BoltzTraP2 26.3.1", "known_error": "In our tests on 28 metals, its plasma frequencies missed the measured ones by 13% in the median and were mostly too high, most of all in the magnets Fe and FeSn, at 1.7 and 2.6 times the measured."}, "notes": ["BoltzTraP2 interpolated the bands from 4290 irreducible k-points. The sums over the Fermi surface are at 300 K, without spin–orbit coupling. The plasma frequency is Drude's, unscreened. All electrons are taken to have one mean free path λ, which isn't calculated. Correlations that make electrons heavier are left out."], "values": {"plasma_frequency_eV": 1.66, "rms_fermi_velocity_1e5_m_per_s": 3.7, "resistivity_times_mean_free_path_1e-16_ohm_m2": 68.9, "lowest_plasma_frequency_eV": 0.37, "highest_plasma_frequency_eV": 2.26, "resistivity_times_mean_free_path_along_best_axis_1e-16_ohm_m2": 36.5, "resistivity_times_mean_free_path_along_worst_axis_1e-16_ohm_m2": null}, "structure": {"cell": {"a": 4.812, "b": 9.661, "c": 8.795}, "sites": [["Rb", "2a", 0, 0.1742, 0], ["Rb", "2b", 0.5, 0.0804, 0.3235], ["Ba", "2a", 0, 0.4502, 0.3836], ["Tl", "2b", 0.5, 0.3161, 0.7112], ["As", "2a", 0, 0.1735, 0.6072], ["As", "2b", 0.5, 0.4096, 0.101]], "relaxed_in": "r²SCAN+rVV10", "starting_structure": "a calculated one from the Alexandria database"}, "ground_state": {"method": "r²SCAN+rVV10", "program": "dft", "energy_above_hull_meV_per_atom": 8, "magnetic_order": "none"}, "notes_on_the_results": {"notes": ["The plasma frequency is 2.26 eV along c, 1.73 along a and 0.37 along b, with a root mean square of 1.66. On their own k-mesh, these sums have 0.26 states per eV and atom at the Fermi level.", "The resistivity times λ is 36.5 × 10⁻¹⁶ Ω m² along c, 64.9 along a and 1300 along b, with a harmonic mean of 68.9. A product of over 999 isn't given as a value, since it is only rough, and the k-mesh's noise can make it far too low."]}, "run_times": {"this_property": ["r²SCAN+rVV10 single point with band energies, 12 runs (12 atoms, 108 k-points): from 23 s (bands at 45 k-points) to 4.6 min (bands at 2,145 k-points) on 16 vCPUs, summing to 20 min.", "BoltzTraP2, band interpolation and Boltzmann transport, 5 runs (12 atoms, 2 bands): from 2 s (45 irreducible k-points) to 10 s (1,568 irreducible k-points) on 4 vCPUs (AMD EPYC), summing to 19 s.", "BoltzTraP2, band interpolation and Boltzmann transport (12 atoms, 2 bands, 4,290 irreducible k-points): 53 s on 32 vCPUs (Intel Xeon).", "Together these used 5.7 vCPU-hours."]}}